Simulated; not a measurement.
{"formula": "Ga2TeS2", "space_group": "Cc", "property": "point defect", "of": {"defect": "Mg on Ga's site", "site": ["Ga", "4a", 0.1481, 0.4065, 0.4809]}, "method": {"name": "HSE06 supercell at one k-point, with the atoms held where r²SCAN+rVV10 left them after a search in PBEsol, and corrected for its size", "program": "VASP 6.6.1, with our DFT code for the band gap and the permittivities, and pydefect 0.10.1 for the correction", "known_error": "Only two deep acceptors' levels were checked, which were 0.06 and 0.13 eV deeper than measured; it binds localised holes less deeply than our study in r²SCAN, by up to 2 eV in the widest gaps."}, "notes": ["Charges from +1 to −1 were calculated, in a supercell of 50 atoms whose images lie 10.5 Å apart. There, at one mean-value k-point, away from Γ, VASP relaxed twelve defect structures with PBEsol, and then, with r²SCAN+rVV10, the best at each charge that the defect held. A relaxation stops, often at its first step in the second functional, once it is predicted to gain under 4 meV more in the first or 8 meV in the second, and that gain is counted. One that runs out of steps may have up to 50 meV left. The size correction (after Kumagai and Oba) uses a static permittivity of 9.4 to 14.1 by axis. Of two sites it is on the one that is lowest at a charge of −1, by 0.22 eV in PBEsol. Its other charges were started only there, and on another site its levels may differ.", "This Mg has no valence electron left to give once the defect's charge is −1, so at +1 the further holes are on the host's atoms. Only the nearest neighbours are listed, so longer bonds may be left out.", "The remaining notes are on the crystal's structure and ground state.", "The gap in r²SCAN+rVV10 is typically 20 to 30% too narrow, by our tests.", "With spin–orbit coupling a gap in r²SCAN+rVV10 is usually too narrow, so it needn't be nearer the real one than the gap without."], "caution": "Some of these results are doubtful; see the notes after them.", "structure": {"cell": {"a": 11.956, "b": 6.483, "c": 7.385, "beta": 119.77}, "sites": [["Ga", "4a", 0, 0.0707, 0], ["Ga", "4a", 0.1481, 0.4065, 0.4809], ["Te", "4a", 0.3529, 0.3598, 0.0979], ["S", "4a", 0.0313, 0.4126, 0.1149], ["S", "4a", 0.1877, 0.0886, 0.6061]], "relaxed_in": "r²SCAN+rVV10", "starting_structure": "a calculated one from the Open Quantum Materials Database"}, "values": {"host_band_gap_eV": 2.53, "stable_charges": [1, 0, -1], "further_charges_may_be_stable": true, "transition_levels": [{"charges": "+1/0", "above_valence_band_eV": 0.08, "below_conduction_band_eV": 2.45}, {"charges": "0/-1", "above_valence_band_eV": 0.33, "below_conduction_band_eV": 2.2}]}, "ground_state": {"method": "r²SCAN+rVV10", "program": "our DFT code", "energy_above_hull_meV_per_atom": 58, "magnetic_order": "none"}, "notes_on_the_results": {"notes": ["VASP then ran HSE06 on four of the defect's structures and on the perfect cell, with the atoms held. Those are the states that were stable in r²SCAN or might become so, and the hybrid hasn't tested any other charge. The valence-band top is the perfect cell's highest level, moved by r²SCAN's step from its k-point to the true top, and the gap of 2.5 eV is HSE06's by our DFT code. These values leave out spin–orbit coupling, which narrows the ground state's gap by 0.11 eV.", "As the Fermi level rises through the gap, the defect's charge goes from +1 to 0, then −1. (+1/0) lies 0.08 eV above the valence-band top and 2.45 eV below the conduction-band bottom. (0/−1) lies 0.33 eV above the valence-band top and 2.20 eV below the conduction-band bottom.", "Counting from the valence-band top, the study from r²SCAN+rVV10's energies, in the same gap, has (0/−1) at 0.52 eV. That study's energy at a charge of 0 isn't plain r²SCAN's, whose self-interaction tends to spread a carrier. The trapped hole's energy is taken from its orbital, as calculated in the same structure without that carrier.", "At a charge of −1, it has 3 S at 2.33 to 2.49 Å and 1 Te at 2.80 Å, where Ga had 3 S at 2.21 to 2.38 Å and 1 Te at 2.63 Å. At a charge of 0, with one unpaired electron and 53% of the atoms' spin on one S, it has 3 S at 2.44 to 2.48 Å and 1 Te at 2.78 Å, where Ga had 3 S at 2.21 to 2.38 Å and 1 Te at 2.63 Å. At a charge of +1, it has 3 S at 2.38 to 2.49 Å and 1 Te at 2.70 Å, where Ga had 3 S at 2.21 to 2.38 Å and 1 Te at 2.63 Å, and lies 0.7 Å off the site, and one S atom has moved 1.1 Å off its site, and two S have formed a bond of 2.09 Å.", "With self-interaction taken out, the study in r²SCAN traps a hole 0.52 eV from the valence-band top, at a charge of 0. Methods can differ by half an eV or more on such a carrier, even on one structure.", "At a charge of −1 at least one starting structure didn't settle, or rearranged the whole cell, and is left out.", "No starting structure put a second hole into the first one's distortion, so a state with two may lie lower than any here, which would deepen its level or add one.", "The level (+1/0) lies so near the valence-band top that the charge +1 may not be stable. HSE06 often makes so wide a gap too narrow, by a few tenths of an eV or, in the widest, by over 2 eV, so levels may lie further from one edge or both than is given, and one just inside the true gap may be missed.", "The remaining notes are on the crystal's structure and ground state.", "The crystal lies 58 meV per atom above another structure of this formula, one from the Materials Project in space group I4_1md."]}, "run_times": {"this_property": ["Our DFT code, r²SCAN single point, 2 runs (10 atoms): 8 s (36 k-points) and 23 s (180 k-points) on 4 vCPUs (AMD EPYC).", "Our DFT code, r²SCAN single point with band energies (10 atoms, 36 k-points, bands at 90 k-points): 10 s on 16 vCPUs (AMD EPYC).", "Our DFT code, r²SCAN single point with band energies, 3 runs (10 atoms): from 8 s (36 k-points, bands at 5 k-points) to 23 s (100 k-points, bands at 4 k-points) on 4 vCPUs, summing to 42 s.", "Our DFT code, HSE06 single point with band energies (10 atoms, 36 k-points, bands at 1 k-point): 84 s on 16 vCPUs (Intel Xeon).", "Our DFT code, r²SCAN DFPT Γ-point phonons, permittivity and Born charges with their ground state (10 atoms, 60 k-points, further k-points of its own for the field's response): 44 s on 16 vCPUs (AMD EPYC).", "pydefect, finite-size charge corrections, 17 runs: 2 to 4 s each on 4 vCPUs, summing to 43 s.", "Its runs, timed or not, include those on the perfect crystal, and the semilocal search for the defect's structures."]}}